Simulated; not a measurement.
{"formula": "NiCr2TiO6", "space_group": "R3", "property": "band gap and magnetic moments under pressure", "method": {"name": "r²SCAN+U (U = 2.4 eV on Ni, 1 eV on Cr and 1.4 eV on Ti), from cells of slightly less and more volume with the shape and atoms relaxed, at 0 K", "program": "dft", "known_error": "In our tests of r²SCAN on nine mostly stiff crystals without moments, the gap's dE/d ln V was on average 1.0 eV from the measured one and its dE/dP 7 meV per GPa, though a soft crystal's error per GPa can be many times that, and those tests say nothing of a magnet's slopes."}, "notes": ["The remaining notes are on the crystal's structure and ground state.", "In our tests on oxides, the gap in r²SCAN with a U missed measured ones by 0.5 eV on average, and was about as often too wide as too narrow.", "r²SCAN+U can choose the wrong magnetic order, or give one to a crystal that really has none."], "caution": "Some of these results are doubtful; see the notes after them.", "structure": {"cell": {"a": 5.01, "c": 13.675}, "sites": [["Ni", "3a", 0, 0, 0], ["Cr", "3a", 0, 0, 0.2029], ["Cr", "3a", 0, 0, 0.6997], ["Ti", "3a", 0, 0, 0.4987], ["O", "9b", 0.0013, 0.3136, 0.1072], ["O", "9b", 0.0416, 0.6777, 0.2697]], "relaxed_in": "r²SCAN+U (U = 2.4 eV on Ni, 1 eV on Cr and 1.4 eV on Ti)", "starting_structure": "a calculated one from the Alexandria database"}, "values": {"gap_slope_with_pressure_meV_per_GPa": null, "gap_slope_with_log_volume_eV": null, "least_direct_gap_slope_with_log_volume_eV": 0.44, "log_moment_slope_with_log_volume": 0.26, "hydrostatic_bulk_modulus_GPa": 221}, "ground_state": {"method": "r²SCAN+U", "program": "dft", "energy_above_hull_meV_per_atom": 16, "band_gap_eV": 2.59, "magnetic_order": "ferrimagnetic"}, "notes_on_the_results": {"notes": ["With 2% less and more volume (steps of 0.02 in ln V), and the shape and atoms relaxed, in the same magnetic order, the pressure changes by +4.61 and −4.22 GPa, which is a bulk modulus of 221 GPa. Each 1% of volume changes a by 0.31% and c by 0.38%.", "The r²SCAN+U gap changes by −44 meV when squeezed and by +12 meV when stretched. Those make no single slope, as the bottom of the conduction bands moves to another k-point when squeezed. The squeezed side alone gives a dE/d ln V of 2.22 eV and the stretched side 0.58, and neither counts as a result.", "The least direct gap changes by −10 meV when squeezed and by +7 meV when stretched, so its dE/d ln V is 0.44 eV and its dE/dP is −2.0 meV per GPa.", "The integral of the spin density's size, which is 0.80 μB per atom, changes by −0.51% when squeezed and by +0.51% when stretched, so d ln m/d ln V is 0.26. The net moment doesn't change.", "A slope of under 1 eV in the volume is within the method's error, so even its sign is unsure."]}, "run_times": {"this_property": ["r²SCAN+U relaxation in a fixed cell, 5 runs (10 atoms, 432 k-points, spin-polarised): from 16 s (2 steps) to 27 s (5 steps) on 16 vCPUs (AMD EPYC), summing to 1.9 min.", "r²SCAN+U single point with band energies, 3 runs (10 atoms, 432 k-points, bands at 46 k-points, spin-polarised): 13 s each on 16 vCPUs (AMD EPYC), summing to 39 s.", "Together these used 40 vCPU-minutes."]}}